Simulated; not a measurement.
{"formula": "SrMg5Ga2", "space_group": "Immm", "property": "surface energy and work function", "of": {"face": "(1 0 0)", "termination": "SrMg5Ga2, with SrMg5Ga2 at 2.22 Å beneath it as cut"}, "method": {"name": "r²SCAN on a slab", "program": "dft", "known_error": "In our r²SCAN tests, work functions were 0.2 eV too low on average and up to 0.7 (37 faces of 16 crystals), and five elements' mean surface energies within 21% of measurement; compounds' are untested."}, "notes": ["The surface stress is rough: in our test on one face of a metal, it went from 0.8 to 1.9 N/m with the mesh and the thickness.", "The cut breaks 13.9 Mg–Mg (3.14 to 3.16 Å), 9.2 Mg–Ga (2.88 Å), 9.2 Sr–Mg (3.81 Å) and 4.6 Sr–Ga (3.36 Å) bonds per nm², for the two new faces together.", "The slab is bare and stoichiometric. A learned potential (PET-OMat) chose its cut and starting positions, from which r²SCAN relaxed it. A reconstruction may have been missed, and no other thickness was tried."], "structure": {"cell": {"a": 4.436, "b": 8.226, "c": 10.525}, "sites": [["Sr", "2a", 0, 0, 0], ["Mg", "2d", 0.5, 0, 0.5], ["Mg", "8l", 0, 0.1823, 0.3413], ["Ga", "4j", 0.5, 0, 0.2403]], "relaxed_in": "r²SCAN", "starting_structure": "a calculated one from the Alexandria database", "slab": {"atoms": 40, "thickness_A": 11.1, "surface_cell": {"a": 8.23, "b": 10.53, "gamma": 90.0}}}, "values": {"surface_energy_J_per_m2": 0.88, "work_function_eV": 3.46, "tensile_surface_stress_averaged_over_directions_N_per_m": -0.3, "outer_atoms_move_out_from_slab_middle_A": {"Mg": {"least": -0.2, "greatest": -0.04}, "Ga": -0.21, "Sr": -0.27}}, "ground_state": {"method": "r²SCAN", "program": "dft", "energy_above_hull_meV_per_atom": 0, "magnetic_order": "none"}, "run_times": {"this_property": ["The learned potential PET-OMat, first guess at the structure, which DFT may not use (8 atoms): 9 s on 4 vCPUs (Intel Xeon).", "The learned potential PET-OMat, screening and relaxations of candidate slabs, 3 runs (at most 112 atoms): from 29 s (1 face) to 3.6 min (13 faces) on 16 vCPUs (AMD EPYC), summing to 4.7 min.", "r²SCAN relaxation in a fixed cell, 4 runs (cell with vacuum): from 22 s (24 atoms, 36 k-points, 4 steps) to 70 s (40 atoms, 20 k-points, 7 steps) on 16 vCPUs (Intel Xeon), summing to 3.6 min.", "r²SCAN single point, 8 runs: from 29 s (16 atoms, 104 k-points, cell with vacuum) to 2.1 min (32 atoms, 56 k-points, cell with vacuum) on 16 vCPUs (Intel Xeon), summing to 7.5 min.", "Together these used 4.2 vCPU-hours.", "These runs were for 4 cuts of its faces together."]}}